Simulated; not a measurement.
{"subject": "A step of wet etching: the Si–N bond of SiF₃–N(SiH₃)₂, attacked in water by F⁻, with no further water molecules", "context": "The cluster is a free molecule that stands for one site of silicon nitride, with no lattice to hold it. The etchant is met in ammonium fluoride and buffered HF. Clusters and etchants are crossed systematically, so this needn't be a workable etch, and one step's rate isn't a film's etch rate.", "cluster_smiles": "F[Si:1](F)(F)[N:2]([SiH3])[SiH3]", "etchant_smiles": "[F-:3]", "numbered_atoms": "1 is the centre, 2 leaves it, and 3 or an atom like it attacks. Protons on N, O, S and halogens are free to move, so the names are of the starting forms.", "total_charge": -1, "method": {"search": "A learned potential (OrbMol-v2), with a correction for the solvent that we fitted to DFT, searched at random for the complexes, intermediates and saddles, with protons passing directly or by way of the other molecules. It kept only paths on which the named etchant breaks the named bond, though a water may bind the centre too, and which leave the cluster's other bonds whole. So an attack by another of the molecules, on another bond or on a capping group may be faster. Most of that search ran on a quicker network that we taught to copy the potential, which then refined the lowest. All structures are closed shells, so no path by way of radicals, or of the solid's own electrons and holes, was searched.", "structures_and_vibrations": "B3LYP-D4 in PySCF, in a C-PCM continuum of water with SMD's radii (but at least 2 Å for metals), then converged the lowest candidates, followed each saddle downhill to both its ends by relaxations in short steps, and gave the vibrations, by differences of its forces. Its basis is def2-SVP on H to F, and def2-TZVP on heavier atoms without the main groups' f functions, with diffuse functions on N, chalcogens and halogens. Every structure, vibration and energy here is from DFT or beyond. ", "energies": "Final energies are single points by PySCF, in the def2-TZVPD basis with density fitting, in SMD's continuum of water at 25 °C, with SMD18's radii for Br and I and at least 2 Å for each metal. Elements past Kr have def2's scalar-relativistic core potentials, and there is no other relativity, no spin–orbit coupling and no counterpoise correction. The second continuum is C-PCM, with 1.2 times the van der Waals radii (1.32 Å for H, and at least 2.4 Å for metals) and no surface tensions. The values in a vacuum are on the same structures. There most ions with two or more negative charges don't bind their last electrons, which only the basis holds in. CCSD(T) is a composite estimate of its basis limit in a vacuum, with ωB97M-V's solvation energy added: Hartree–Fock in quadruple zeta, MP2's correlation extrapolated from triple and quadruple zeta (both by PySCF), and Psi4's DLPNO-CCSD(T) less its local MP2 in triple zeta, with its normal cut-offs, but for a tight one on pairs and looser ones on triples. The bases are jun-cc-pV(n+d)Z for H, B to F and Al to Cl, cc-pwCVnZ for the d block, and aug-cc-pwCVnZ less its highest diffuse shell for the heavier p block, with core potentials from Cu on. The d block's outer cores and the heavier p block's d shells are correlated, and other cores are frozen. On 14 small reactions of ours, the local approximation was 0.014 eV (0.6% of their mean size) from canonical CCSD(T) on average, and at most 0.04 eV (3%), and bound every complex a little too weakly.", "charges_and_bond_orders": "Charges, Wiberg's bond orders (both in intrinsic atomic orbitals) and frontier levels are ωB97M-V's in SMD. Atoms are numbered by their lines in that point's own structure, and angles are in degrees.", "free_energies": "A free energy adds to each method's energy the zero-point and thermal terms of a rigid rotor and harmonic oscillator, with Grimme's free-rotor entropy for soft modes, at 1 mol/L. Each state is the lowest arrangement that was found for it, with no symmetry number or entropy of conformers, so values are for one bond. Changes of conformer and of hydrogen bonds, the moves of protons away from an intermediate's centre or within the reactants' and products' complexes, and a metal's uptake of water are all taken to be fast.", "barriers_and_rates": "The barrier is the largest rise in free energy along the path, from the separate reactants, their complex, or any intermediate that is reached before that rise's top. B3LYP-D4, with estimated thermal terms, judges which minima off the path are so reached. But where such a minimum seemed deep enough to raise the barrier, and its way in lay within about 30 kJ/mol of that top, ωB97M-V at 25 °C settles it for all methods. Every method's barrier is along the path that is lowest by ωB97M-V, which needn't be its own lowest. Rates are Eyring's, with no tunnelling or recrossing. The continuum is that of pure water at 25 °C at every temperature, which is a rough stand-in for a hot or concentrated bath, and its own entropy is counted in the energy. Bringing molecules together costs a gas's entropy here, so a barrier from the separate reactants probably grows too fast with temperature, by roughly 15 kJ/mol in 100 K, and these rates give no reliable activation energy."}, "known_errors": "These calculations missed their check against measurements, in every method. On 31 measured rates of molecules in water, ωB97M-V's barriers are 13 kJ/mol (17%) off on average, which is over a hundredfold in rate. It orders 49 of 53 clearly different pairs of molecules' rates rightly, but its differences are about as far off as the measured ones are large. Against 19 etch rates of Si, Ge and their compounds, each taken as one site's barrier, it's 27 kJ/mol (30%) off, and orders only 16 of 21 clear pairs rightly, so it doesn't predict selectivities. Its 22 activation energies are 30 kJ/mol (51%) too low on average. No molecule tested an oxidation, fluoride's attack on Si, or any bond of Si or Ge but Si–O, and nothing tested HfO₂, ZrO₂, a low-k film or any III–V compound but AlN. For Si–N bonds, ωB97M-V's barriers are 38 kJ/mol (40%) too low on average against six etch rates of silicon nitride, and they wrongly make it faster than silica in dilute HF. The continuum alone hydrates a small ion too weakly, so with few waters the separate reactants lie too high, by tens of kJ/mol where there are none, and the levels above them are too low. The barrier can still be much higher, with so little water to carry a proton or hydrate the group that leaves. In our own tests, three new searches in place of the one, with an earlier and less thorough way of following them up, moved 102 barriers by 4 kJ/mol (6%) on average, 13 of them by over 10, and by at most 26. Converging and vibrating the structures again in a triple-zeta basis on every atom moved 21 smaller cases' barriers by 1.2 kJ/mol (1.4%) on average, and by at most 4. The forces leave out the grid's response. Adding it, on a finer grid, moved 34 structures' free energies by 0.3 kJ/mol on average (0.4% of a typical barrier), and by at most 3.", "separate_reactants": {"about": "The zero of every level is the cluster alone at 1 mol/L, and the etchant together with its waters at 1 mol/L, each in the continuum.", "cluster": {"centre": "Si2", "centre's_charge": 2.08, "centre's_neighbours": [{"atoms": "Si2–N5", "group": "N(Si)(Si), which leaves", "length_ang": 1.675, "bond_order": 0.83, "charge": -1.36, "hydrogen_bonds_accepted": 0}, {"atoms": "Si2–F1", "group": "F", "length_ang": 1.591, "bond_order": 0.66, "charge": -0.56, "hydrogen_bonds_accepted": 0, "angle_from_the_leaving_atom": 114}, {"atoms": "Si2–F3", "group": "F", "length_ang": 1.592, "bond_order": 0.65, "charge": -0.56, "hydrogen_bonds_accepted": 0, "angle_from_the_leaving_atom": 110}, {"atoms": "Si2–F4", "group": "F", "length_ang": 1.592, "bond_order": 0.66, "charge": -0.56, "hydrogen_bonds_accepted": 0, "angle_from_the_leaving_atom": 114}], "highest_filled_eV": -10.519, "lowest_empty_eV": 0.73}, "etchant_with_its_waters": {"molecules": "F⁻", "highest_filled_eV": -10.196}}, "mechanism": "associative: the centre takes a new group, and the bond breaks afterwards", "lowest_path_found": [{"point": "the reactants' complex", "molecules": "Si₃H₆NF₃ + F⁻", "free_energy_at_25_C_kJ_per_mol": {"ωB97M-V": 18.5, "PBE0-D3(BJ)": 19.6, "r²SCAN-D4": 16.5, "LC-ωPBE-D3(BJ)": 20.5, "CCSD(T)": 19.7, "ωB97M-V in C-PCM": 19.1}, "energy_without_thermal_terms_by_ωB97M-V_kJ_per_mol": -3.9, "centre": "Si2", "centre's_charge": 2.07, "centre's_neighbours": [{"atoms": "Si2–N5", "group": "N(Si)(Si), which leaves", "length_ang": 1.676, "bond_order": 0.83, "charge": -1.36, "hydrogen_bonds_accepted": 0}, {"atoms": "Si2–F1", "group": "F", "length_ang": 1.594, "bond_order": 0.65, "charge": -0.57, "hydrogen_bonds_accepted": 0, "angle_from_the_leaving_atom": 114}, {"atoms": "Si2–F3", "group": "F", "length_ang": 1.591, "bond_order": 0.65, "charge": -0.56, "hydrogen_bonds_accepted": 0, "angle_from_the_leaving_atom": 111}, {"atoms": "Si2–F4", "group": "F", "length_ang": 1.59, "bond_order": 0.66, "charge": -0.56, "hydrogen_bonds_accepted": 0, "angle_from_the_leaving_atom": 114}]}, {"point": "saddle 1", "what": "Between the two ends of its descents, Si2–F8 forms.", "unstable_mode_per_cm": "63i", "that_mode_mostly_changes": ["Si2–F8"], "free_energy_at_25_C_kJ_per_mol": {"ωB97M-V": 22.1, "PBE0-D3(BJ)": 25.3, "r²SCAN-D4": 18.4, "LC-ωPBE-D3(BJ)": 27.3, "CCSD(T)": 24.0, "ωB97M-V in C-PCM": 24.0}, "energy_without_thermal_terms_by_ωB97M-V_kJ_per_mol": -5.1, "centre": "Si2", "centre's_charge": 2.06, "centre's_neighbours": [{"atoms": "Si2–N5", "group": "N(Si)(Si), which leaves", "length_ang": 1.692, "bond_order": 0.8, "charge": -1.36, "hydrogen_bonds_accepted": 0}, {"atoms": "Si2–F1", "group": "F", "length_ang": 1.589, "bond_order": 0.65, "charge": -0.56, "hydrogen_bonds_accepted": 0, "angle_from_the_leaving_atom": 111}, {"atoms": "Si2–F3", "group": "F", "length_ang": 1.589, "bond_order": 0.65, "charge": -0.56, "hydrogen_bonds_accepted": 0, "angle_from_the_leaving_atom": 107}, {"atoms": "Si2–F4", "group": "F", "length_ang": 1.59, "bond_order": 0.65, "charge": -0.56, "hydrogen_bonds_accepted": 0, "angle_from_the_leaving_atom": 111}, {"atoms": "Si2–F8", "group": "F", "length_ang": 3.059, "bond_order": 0.07, "charge": -0.95, "hydrogen_bonds_accepted": 0, "angle_from_the_leaving_atom": 177}]}, {"point": "intermediate 1", "what": "an adduct", "molecules": "Si₃H₆NF₄⁻", "free_energy_at_25_C_kJ_per_mol": {"ωB97M-V": -116.8, "PBE0-D3(BJ)": -111.2, "r²SCAN-D4": -122.5, "LC-ωPBE-D3(BJ)": -108.8, "CCSD(T)": -116.0, "ωB97M-V in C-PCM": -116.9}, "energy_without_thermal_terms_by_ωB97M-V_kJ_per_mol": -154.0, "centre": "Si2", "centre's_charge": 2.0, "centre's_neighbours": [{"atoms": "Si2–N5", "group": "N(Si)(Si), which leaves", "length_ang": 1.74, "bond_order": 0.72, "charge": -1.34, "hydrogen_bonds_accepted": 0}, {"atoms": "Si2–F1", "group": "F", "length_ang": 1.706, "bond_order": 0.49, "charge": -0.63, "hydrogen_bonds_accepted": 0, "angle_from_the_leaving_atom": 92}, {"atoms": "Si2–F3", "group": "F", "length_ang": 1.706, "bond_order": 0.49, "charge": -0.63, "hydrogen_bonds_accepted": 0, "angle_from_the_leaving_atom": 92}, {"atoms": "Si2–F4", "group": "F", "length_ang": 1.642, "bond_order": 0.59, "charge": -0.6, "hydrogen_bonds_accepted": 0, "angle_from_the_leaving_atom": 122}, {"atoms": "Si2–F8", "group": "F", "length_ang": 1.642, "bond_order": 0.59, "charge": -0.6, "hydrogen_bonds_accepted": 0, "angle_from_the_leaving_atom": 122}]}, {"point": "held point 1", "what": "No lower saddle was found for this part, in which Si2–N5 breaks. In its place this is the structure relaxed with Si2–N5 held apart, from which DFT falls to the bonded side when it's let go.", "force_left_on_that_bond_eV_per_ang": 0.15, "free_energy_at_25_C_kJ_per_mol": {"ωB97M-V": 47.9, "PBE0-D3(BJ)": 49.0, "r²SCAN-D4": 31.2, "LC-ωPBE-D3(BJ)": 67.9, "CCSD(T)": 38.5, "ωB97M-V in C-PCM": 45.5}, "energy_without_thermal_terms_by_ωB97M-V_kJ_per_mol": 29.3, "note": "By ωB97M-V, with the thermal terms, it lies under a neighbouring minimum, and so is no barrier from that side.", "centre": "Si2", "centre's_charge": 2.21, "centre's_neighbours": [{"atoms": "Si2–N5", "group": "N(Si)(Si), which leaves", "length_ang": 3.815, "bond_order": 0, "charge": -1.42, "hydrogen_bonds_accepted": 0}, {"atoms": "Si2–F1", "group": "F", "length_ang": 1.575, "bond_order": 0.68, "charge": -0.56, "hydrogen_bonds_accepted": 0, "angle_from_the_leaving_atom": 179}, {"atoms": "Si2–F3", "group": "F", "length_ang": 1.571, "bond_order": 0.68, "charge": -0.56, "hydrogen_bonds_accepted": 0, "angle_from_the_leaving_atom": 71}, {"atoms": "Si2–F4", "group": "F", "length_ang": 1.57, "bond_order": 0.68, "charge": -0.55, "hydrogen_bonds_accepted": 0, "angle_from_the_leaving_atom": 71}, {"atoms": "Si2–F8", "group": "F", "length_ang": 1.571, "bond_order": 0.68, "charge": -0.55, "hydrogen_bonds_accepted": 0, "angle_from_the_leaving_atom": 73}], "other_imaginary_modes_counted_as_real_per_cm": ["51i"]}, {"point": "the products' complex", "molecules": "SiF₄ + Si₂H₆N⁻", "free_energy_at_25_C_kJ_per_mol": {"ωB97M-V": 48.4, "PBE0-D3(BJ)": 50.6, "r²SCAN-D4": 32.2, "LC-ωPBE-D3(BJ)": 69.4, "CCSD(T)": 40.0, "ωB97M-V in C-PCM": 47.9}, "energy_without_thermal_terms_by_ωB97M-V_kJ_per_mol": 26.9, "centre": "Si2", "centre's_charge": 2.21, "centre's_neighbours": [{"atoms": "Si2–N5", "group": "N(Si)(Si), which leaves", "length_ang": 4.151, "bond_order": 0, "charge": -1.42, "hydrogen_bonds_accepted": 0}, {"atoms": "Si2–F1", "group": "F", "length_ang": 1.573, "bond_order": 0.68, "charge": -0.56, "hydrogen_bonds_accepted": 0}, {"atoms": "Si2–F3", "group": "F", "length_ang": 1.577, "bond_order": 0.68, "charge": -0.56, "hydrogen_bonds_accepted": 0}, {"atoms": "Si2–F4", "group": "F", "length_ang": 1.569, "bond_order": 0.68, "charge": -0.55, "hydrogen_bonds_accepted": 0}, {"atoms": "Si2–F8", "group": "F", "length_ang": 1.57, "bond_order": 0.68, "charge": -0.55, "hydrogen_bonds_accepted": 0}]}], "barrier": {"at_25_C_kJ_per_mol": {"ωB97M-V": 165.2, "PBE0-D3(BJ)": 161.8, "r²SCAN-D4": 154.6, "LC-ωPBE-D3(BJ)": 178.3, "CCSD(T)": 156.0, "ωB97M-V in C-PCM": 164.8}, "range_over_the_methods_kJ_per_mol": 23.7, "that_range_as_percent_of_ωB97M-V's_barrier": 14, "by_ωB97M-V_it_runs": "from intermediate 1 to the products' complex", "its_parts_by_ωB97M-V_kJ_per_mol": {"energy_in_a_vacuum": 180.6, "the_continuum": 0.3, "zero_point_energy": -8.1, "thermal_enthalpy": 4.5, "minus_T_times_entropy": -12.1}, "the_same_rise_by_the_structures'_B3LYP-D4_kJ_per_mol": 185.4}, "rates": [{"celsius": 25, "barrier_by_ωB97M-V_kJ_per_mol": 165.2, "log10_of_the_rate_per_second_with_1_mol_per_L_of_etchant": {"ωB97M-V": -16.2, "PBE0-D3(BJ)": -15.6, "r²SCAN-D4": -14.3, "LC-ωPBE-D3(BJ)": -18.4, "CCSD(T)": -14.5, "ωB97M-V in C-PCM": -16.1}, "log10_of_the_dilute_rate_constant_from_the_separate_reactants_by_ωB97M-V_L_per_mol_s": 4.3}, {"celsius": 80, "barrier_by_ωB97M-V_kJ_per_mol": 163.8, "log10_of_the_rate_per_second_with_1_mol_per_L_of_etchant": {"ωB97M-V": -11.4, "PBE0-D3(BJ)": -10.8, "r²SCAN-D4": -9.8, "LC-ωPBE-D3(BJ)": -13.3, "CCSD(T)": -10.0, "ωB97M-V in C-PCM": -11.3}}], "net_reaction": {"about": "That bond's reaction with the neutral reagent, between separate molecules in the continuum with no explicit water, each at 1 mol/L but for water, which is pure. Against eight measured equilibria, ωB97M-V's net reactions are 28 kJ/mol (109%) too favourable for the four in which HF replaces a borate's OH, and 6 (47%) off on average for the rest. Against the NBS tables (Wagman et al., J. Phys. Chem. Ref. Data 11, Suppl. 2, 1982), ωB97M-V in SMD hydrates a lone HF 14 kJ/mol (43%) too weakly, and a water 4 kJ/mol (16%) too strongly, which by itself makes the side with HF too high.", "smiles": "F + F[Si](F)(F)N([SiH3])[SiH3] >> F[Si](F)(F)F + [SiH3]N[SiH3]", "free_energy_at_25_C_kJ_per_mol": {"ωB97M-V": -50.0, "PBE0-D3(BJ)": -47.3, "r²SCAN-D4": -57.0, "LC-ωPBE-D3(BJ)": -43.2, "CCSD(T)": -53.4, "ωB97M-V in C-PCM": -51.4}, "energy_without_thermal_terms_by_ωB97M-V_kJ_per_mol": -40.1}, "starts_in_the_search": 9661, "doubts": ["Some of these results are doubtful; see the notes after them."], "series": ["Si–N(SiH₃)₂, with NH₂ or F on the centre, in which what changes is the number of F groups on the centre", "SiF₃ bound to N, in which what changes is the group that leaves", "SiF₃ bound to SiH₃ through a bridge, in which what changes is the bridge", "SiF₃–N(SiH₃)₂ with each etchant"], "structures_ang": {"the separate cluster": ["F -1.927 -1.935 0.408", "Si -1.650 -0.385 0.175", "F -2.467 0.034 -1.125", "F -2.358 0.335 1.406", "N -0.030 0.000 -0.006", "Si 1.137 -0.373 1.275", "Si 0.601 0.782 -1.466", "H 1.771 0.876 1.752", "H 2.174 -1.291 0.753", "H 0.373 -1.018 2.368", "H 2.046 0.982 -1.212", "H 0.401 -0.089 -2.646", "H -0.073 2.082 -1.682"], "the reactants' complex": ["F 0.602 -1.390 -2.402", "Si -0.303 -1.177 -1.108", "F -0.280 -2.563 -0.328", "F -1.770 -0.979 -1.687", "N 0.218 0.070 -0.116", "Si 0.106 1.758 -0.642", "Si 0.946 -0.224 1.473", "F -3.181 -1.278 1.499", "H 1.457 2.360 -0.680", "H -0.751 2.519 0.294", "H -0.490 1.743 -1.999", "H -0.042 -0.815 2.401", "H 2.109 -1.130 1.336", "H 1.378 1.106 1.958"], "saddle 1": ["F -1.493 0.588 1.865", "Si -0.485 -0.460 1.225", "F 0.779 -0.667 2.166", "F -1.271 -1.828 1.034", "N 0.098 0.105 -0.260", "Si 1.824 0.289 -0.579", "Si -1.007 0.523 -1.569", "F -1.364 -1.499 3.965", "H 2.528 -1.005 -0.429", "H 2.428 1.287 0.333", "H 1.925 0.761 -1.980", "H -0.740 -0.324 -2.754", "H -0.839 1.947 -1.943", "H -2.383 0.285 -1.073"], "intermediate 1": ["F 1.071 0.417 -2.079", "Si -0.493 0.568 -1.415", "F -2.088 0.756 -0.842", "F -0.465 2.169 -1.781", "N 0.043 -0.048 0.122", "Si -1.080 -0.091 1.461", "Si 1.690 -0.611 0.288", "F -1.063 -0.409 -2.605", "H -1.617 1.249 1.803", "H -0.336 -0.576 2.652", "H -2.212 -1.026 1.248", "H 2.019 -1.708 -0.655", "H 1.837 -1.160 1.660", "H 2.696 0.470 0.143"], "held point 1": ["F 3.354 1.948 -1.297", "Si 1.991 1.242 -0.947", "F 1.456 0.523 -2.237", "F 2.251 0.199 0.198", "N -1.281 -0.540 -0.123", "Si -0.514 -2.008 -0.018", "Si -1.750 0.655 0.927", "F 0.971 2.336 -0.469", "H 0.456 -2.178 1.126", "H 0.301 -2.340 -1.236", "H -1.424 -3.203 0.125", "H -2.085 1.944 0.234", "H -2.988 0.370 1.745", "H -0.738 1.052 1.974"], "the products' complex": ["F 2.539 2.100 0.301", "Si 2.240 0.575 0.551", "F 3.607 -0.150 0.856", "F 1.313 0.403 1.805", "N -1.794 -0.295 0.106", "Si -1.457 1.200 -0.522", "Si -1.181 -1.833 -0.002", "F 1.628 -0.073 -0.741", "H -2.552 2.198 -0.281", "H -1.215 1.265 -2.010", "H -0.239 1.900 0.038", "H 0.065 -2.112 0.801", "H -0.807 -2.305 -1.386", "H -2.148 -2.875 0.486"]}, "notes_on_the_results": {"doubts": ["The highest point of the climb is the products' complex, and no saddle, so the barrier is only a rough one."]}, "run_times": ["search by a learned potential (OrbMol-v2) plus a model of solvation, 2 runs (13 to 14 atoms): 105 to 1,013 s each on 16 vCPUs (AMD EPYC).", "convergence of saddles, with the descents to their ends, by B3LYP-D4 in C-PCM water, in PySCF, 2 runs (14 atoms): 300 to 1,086 s each on 8 vCPUs (Intel Xeon).", "relaxation of the lowest candidates by B3LYP-D4 in C-PCM water, in PySCF, 3 runs (14 atoms): 27 to 211 s each on 8 vCPUs (AMD EPYC, Intel Xeon).", "vibrations by B3LYP-D4 in C-PCM water, in PySCF, 6 runs (13 to 14 atoms): 123 to 180 s each on 16 vCPUs (AMD EPYC, Intel Xeon).", "relaxation of the lowest candidates by B3LYP-D4 in C-PCM water, in PySCF, 5 runs (1 to 13 atoms): 10 to 225 s each on 4 vCPUs (AMD EPYC, Intel Xeon).", "search by a learned potential (OrbMol-v2) plus a model of solvation, 3 runs (2 to 10 atoms): 11 to 133 s each on 4 vCPUs (AMD EPYC, Intel Xeon).", "vibrations by B3LYP-D4 in C-PCM water, in PySCF, 3 runs (2 to 10 atoms): 7 to 86 s each on 4 vCPUs (AMD EPYC).", "def2-TZVPD single points in PySCF, in four functionals in SMD water, and in ωB97M-V also in C-PCM and a vacuum, 10 runs (1 to 14 atoms): 8 to 380 s each on 4 vCPUs (AMD EPYC, Intel Xeon)."]}